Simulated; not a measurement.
{"formula": "CuVO3", "space_group": "Im-3", "property": "vacancy", "of": {"defect": "V vacancy", "charge": 0}, "method": {"name": "r²SCAN supercell, relaxed in a fixed cell", "program": "dft", "known_error": "In 25 pure metals the vacancy's energy was 0.3 eV from the measured one on average and up to 1.1 eV off; no alloy or metallic compound was checked, and of magnetic compounds only two oxides, whose O vacancies were 0.3 and 0.9 eV too high."}, "notes": ["The remaining notes are on the crystal's structure and ground state.", "A real form can lie above another if it is made at high pressure or temperature. DFT can also misrank two forms, as r²SCAN puts rutile above anatase, and hcp Co above bcc.", "r²SCAN binds monovalent Cu in oxides too weakly against divalent Cu and the metal, by about 0.1 eV for each Cu atom in our test against measurement. So it makes Cu₂O unstable against CuO and Cu, though the real one is stable.", "Without a U, r²SCAN can turn an insulating oxide or halide with moments into a metal.", "r²SCAN can give a metal moments that are too large, or that the real one lacks, and can choose the wrong order."], "caution": "The crystal's structure or ground state is in some doubt; see the notes after the results.", "structure": {"cell": {"a": 7.217}, "sites": [["Cu", "2a", 0, 0, 0], ["Cu", "6b", 0, 0.5, 0.5], ["V", "8c", 0.25, 0.25, 0.25], ["O", "24g", 0, 0.1847, 0.3023]], "relaxed_in": "r²SCAN", "starting_structure": "a calculated one from the Materials Project"}, "values": {"formation_energy_with_its_atom_put_in_its_element_eV": null, "element_as": null, "change_of_net_moment_muB": null}, "ground_state": {"method": "r²SCAN", "program": "dft", "energy_above_hull_meV_per_atom": 76, "magnetic_order": "ferrimagnetic"}, "notes_on_the_results": {"notes": ["Its energy isn't settled. The crystal itself has a lower form, into which the defect lets it relax. With the atom put back, the supercell of 80 atoms relaxes to 3 meV per atom under the crystal, or 0.28 eV in all. There Cu has moved furthest, by 0.45 Å, and to within 0.1 Å the space group is R3. In a metal, so small a gain may come from the sampling of k-points. It changes the moments of atoms over 5.1 Å away by up to 0.4 μB, so the supercell has left the crystal's magnetic state. In a supercell of 80 atoms that repeats every 10.2 Å, the calculation gave 4.38 eV for the vacancy, against bcc V (space group Im-3m). The vacancy is set against the supercell relaxed without it, which lies 0.28 eV under the undistorted crystal. The cell's net moment changed by 5.00 μB. A lone vacancy's energy in this crystal may be very different, so nothing here counts as a value. A learned potential (PET-OMat) gave DFT its first guess.", "The remaining notes are on the crystal's structure and ground state.", "The crystal lies 76 meV per atom above another structure of this formula, one from the Materials Project in space group R-3."]}, "run_times": {"this_property": ["The learned potential PET-OMat, relaxations of a supercell with a vacancy (79 atoms, 1 defect position): 71 s on 16 vCPUs (Intel Xeon).", "r²SCAN relaxation in a fixed cell, 4 runs (3×3×3 k-mesh, spin-polarised): from 2.6 min (79 atoms, 12 steps) to 3.7 min (79 atoms, 11 steps) on 16 vCPUs (AMD EPYC), summing to 12 min.", "r²SCAN single point, 4 runs (spin-polarised): from 19 s (20 atoms, 864 k-points) to 8.9 min (80 atoms, 6×6×6 k-mesh) on 16 vCPUs (AMD EPYC), summing to 18 min.", "r²SCAN single point (20 atoms, 108 k-points, spin-polarised): 19 s on 4 vCPUs (AMD EPYC).", "Together these used 8.4 vCPU-hours.", "Its runs, timed or not, include those on the perfect crystal, but not any shared ones behind its element's energy."]}}